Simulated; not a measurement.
{"formula": "Zr3Fe7ZnAl", "space_group": "R3m", "property": "plasma frequency and Fermi velocity", "method": {"name": "r²SCAN", "program": "The DFT code and BoltzTraP2 26.3.1", "known_error": "In our tests on 28 metals, its plasma frequencies missed the measured ones by 13% in the median and were mostly too high, most of all in the magnets Fe and FeSn, at 1.7 and 2.6 times the measured."}, "notes": ["BoltzTraP2 interpolated the bands from 198 irreducible k-points. The sums over the Fermi surface are at 300 K, without spin–orbit coupling. The plasma frequency is Drude's, unscreened. All electrons are taken to have one mean free path λ, which isn't calculated. Correlations that make electrons heavier are left out.", "These are the figures of the magnetic order that is given, and can change much with that order.", "The remaining notes are on the crystal's structure and ground state.", "r²SCAN puts the magnetic metals Cr, Fe and Co too low in energy beside many of their compounds, so one that has been made can seem unstable, most of all where that element is among its competing phases.", "r²SCAN can give a metal moments that are too large, or that the real one lacks, and can choose the wrong order."], "structure": {"cell": {"a": 4.948, "c": 24.411}, "sites": [["Zr", "3a", 0, 0, 0], ["Zr", "3a", 0, 0, 0.1263], ["Zr", "3a", 0, 0, 0.5066], ["Fe", "3a", 0, 0, 0.3143], ["Fe", "9b", 0.1659, 0.8341, 0.3961], ["Fe", "9b", 0.1674, 0.8326, 0.9004], ["Zn", "3a", 0, 0, 0.815], ["Al", "3a", 0, 0, 0.6285]], "relaxed_in": "r²SCAN", "starting_structure": "a calculated one, made by putting other elements into a structure from the Materials Project or the Crystallography Open Database and relaxing it with the learned potential PET-OMat"}, "values": {"plasma_frequency_eV": 1.24, "rms_fermi_velocity_1e5_m_per_s": 1.49, "resistivity_times_mean_free_path_1e-16_ohm_m2": 51.9, "lowest_plasma_frequency_eV": 1.03, "highest_plasma_frequency_eV": 1.34, "resistivity_times_mean_free_path_along_best_axis_1e-16_ohm_m2": 46.3, "resistivity_times_mean_free_path_along_worst_axis_1e-16_ohm_m2": 68.4}, "ground_state": {"method": "r²SCAN", "program": "dft", "energy_above_hull_meV_per_atom": 60, "magnetic_order": "antiferromagnetic"}, "notes_on_the_results": {"notes": ["The plasma frequency is 1.34 eV in the ab plane and 1.03 along c, with a root mean square of 1.24. On their own k-mesh, these sums have 0.38 states per eV and atom at the Fermi level.", "The resistivity times λ is 46.3 × 10⁻¹⁶ Ω m² in the ab plane and 68.4 along c, with a harmonic mean of 51.9."]}, "run_times": {"this_property": ["r²SCAN single point with band energies, 7 runs (24 atoms, 256 k-points, spin-polarised): from 43 s (bands at 30 k-points) to 3.0 min (bands at 160 k-points) on 16 vCPUs (AMD EPYC), summing to 15 min.", "BoltzTraP2, band interpolation and Boltzmann transport, 3 runs (24 atoms): from 5 s (22 bands, 30 irreducible k-points) to 6 s (22 bands, 198 irreducible k-points) on 4 vCPUs (AMD EPYC), summing to 16 s.", "Together these used 3.9 vCPU-hours."]}}